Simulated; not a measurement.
{"formula": "KTeO2F", "space_group": "P2_1/c", "property": "band gap", "method": {"name": "HSE06, without phonons or spin–orbit coupling, but for the values that name the coupling", "program": "dft", "known_error": "In our tests on crystals other than halides to which it gave 4 to 6 eV, HSE06 missed 14 measured band gaps by 0.4 eV on average, nearly always too narrow, and 28 edges of absorption by as much, either way."}, "notes": ["HSE06's band edges were sought on its k-mesh, at points where the ground state's bands lie at or near their edges, and where its own levels pointed to a narrower gap. So a place that symmetry doesn't fix is usually taken from those bands, and is only rough.", "The change that spin–orbit coupling makes to the gap is from HSE06 made self-consistent with it.", "Coordinates of k are in the reciprocal axes of the conventional cell."], "values": {"band_gap_eV": 5.01, "gap_type": "direct", "valence_top_at": "near k = (0.26, 0, 0.17)", "conduction_bottom_at": "near k = (0.26, 0, 0.17)", "least_direct_gap_eV": 5.01, "band_gap_with_spin_orbit_eV": 4.98, "least_direct_gap_with_spin_orbit_eV": 4.98}, "structure": {"cell": {"a": 6.195, "b": 15.024, "c": 12.97, "beta": 114.47}, "sites": [["K", "4e", 0.1599, 0.1844, 0.3687], ["K", "4e", 0.2041, 0.6833, 0.4849], ["K", "4e", 0.3375, 0.0721, 0.1003], ["Te", "4e", 0.0802, 0.0533, 0.7811], ["Te", "4e", 0.319, 0.539, 0.0915], ["Te", "4e", 0.4371, 0.1846, 0.6995], ["O", "4e", 0.1557, 0.523, 0.3997], ["O", "4e", 0.1843, 0.2454, 0.1801], ["O", "4e", 0.1815, 0.548, 0.198], ["O", "4e", 0.2728, 0.098, 0.5838], ["O", "4e", 0.3658, 0.0328, 0.3154], ["O", "4e", 0.39, 0.106, 0.821], ["F", "4e", 0.0292, 0.1494, 0.8887], ["F", "4e", 0.3397, 0.6777, 0.1124], ["F", "4e", 0.4677, 0.2429, 0.0671]], "relaxed_in": "r²SCAN", "starting_structure": "a calculated one from the Materials Project"}, "ground_state": {"method": "r²SCAN", "program": "dft", "energy_above_hull_meV_per_atom": 0, "band_gap_eV": 4.15, "band_gap_with_spin_orbit_eV": 4.12, "magnetic_order": "none"}, "notes_on_the_results": {"notes": ["The valence bands are as high at a point near k = (0.38, 0, −0.1), to within 0.01 eV."]}, "run_times": {"this_property": ["HSE06 single point with band energies, 2 runs (60 atoms): 26 s (4 k-points, bands at 2 k-points) and 88 s (6 k-points, bands at 9 k-points) on 32 vCPUs.", "HSE06+SOC single point with band energies (60 atoms, 4 k-points, bands at 2 k-points): 9.3 min on 32 vCPUs (Intel Xeon).", "Together these used 6.0 vCPU-hours."]}}